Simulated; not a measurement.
{"formula": "Sc3CoPd2", "space_group": "P4/mmm", "property": "magnetocrystalline anisotropy and orbital moments", "method": {"name": "r²SCAN with spin–orbit coupling, in the projected form, by second variation, summed by tetrahedra", "program": "dft", "known_error": "On 20 ferromagnetic metals in our tests, given their measured structures and orders, it had the measured easy direction for 16 and the anisotropy constant within a factor of two for 10, but another order can reverse its sign. r²SCAN has no unique form for spins that can tilt. On 60 random magnets with small cells, in the DFT code but with smearing, older PAW data and coarser k-meshes, the spin–orbit part in its multicollinear form, which we trust less, differed from the projected form's by a median of 21%, and had the other sign for 6. In the projected form, second variation came within 10% of self-consistent runs for 56 of the 58 of those that had both."}, "notes": ["The anisotropy is for 0 K, and includes the dipolar energy. We haven't tested the orbital moments against measurements.", "An element's sites are numbered as they come in the structure.", "The remaining notes are on the crystal's structure and ground state.", "r²SCAN puts the magnetic metals Cr, Fe and Co too low in energy beside many of their compounds, so one that has been made can seem unstable, most of all where that element is among its competing phases.", "r²SCAN can give a metal moments that are too large, or that the real one lacks, and can choose the wrong order."], "caution": "Some of these results are doubtful; see the notes after them.", "structure": {"cell": {"a": 3.233, "c": 9.834}, "sites": [["Sc", "1a", 0, 0, 0], ["Sc", "2g", 0, 0, 0.3446], ["Co", "1d", 0.5, 0.5, 0.5], ["Pd", "2h", 0.5, 0.5, 0.1675]], "relaxed_in": "r²SCAN", "starting_structure": "a calculated one from the Alexandria database"}, "values": {"anisotropy_constant_MJ_per_m3": 0.028, "anisotropy_energy_meV_per_magnetic_atom": 0.018, "easy_axis": "c", "direction_is_clear_of_the_k_point_error": true, "orbital_moments_μB": {"spins along c": {"Sc2": -0.006, "Co": 0.047, "Pd": 0.001}, "spins along a": {"Sc2": -0.003, "Co": 0.052, "Pd": 0.005}}}, "ground_state": {"method": "r²SCAN", "program": "dft", "energy_above_hull_meV_per_atom": 6, "magnetic_order": "antiferromagnetic"}, "notes_on_the_results": {"notes": ["In the calculated order, spins are parallel out to 9.70 Å, and opposed in all of the Co–Co pairs at 9.83 Å and in none at 10.22 Å. The real crystal's pattern can be another.", "Spin–orbit coupling is added to the collinear state by second variation. In r²SCAN the spin moments within atomic spheres are Sc2 ±0.18, Co ±1.44, Pd ±0.03 μB.", "The easy axis is c. Spins at right angles to it, along a, cost 0.0180 meV per magnetic atom more, so K = 0.0281 MJ/m³, to within about 0.0102 from the k-points and how they are summed.", "In meV per magnetic atom, the energy along a less that along c is made of +0.0134 from spin–orbit coupling in second variation with smearing, +0.0131 from removing the smearing and −0.0084 from the dipolar fields between the atoms (without a sample's shape). Half the change in each element's spin–orbit energy is Sc −0.0059, Co −0.0374, Pd +0.0552. That splits what two elements cause together equally between them, and would add up to the first part if second order were exact. The shares leave out what removing the smearing adds, so they are at best a rough guide to which element causes the anisotropy.", "Orbital moments are means over a site's atoms, projected on orthogonalised (Löwdin) atomic orbitals, in second variation, and positive where parallel to the atom's spin.", "The elements' parts nearly cancel, so second variation may be far off a self-consistent result.", "The dipolar part is summed over the spin density of the run without spin–orbit coupling. It leaves out each atom's field on itself, taking an atom to be all the points that lie nearest to it. With touching spheres as the atoms, it would be −0.0081 meV per magnetic atom, in place of −0.0084.", "In its projected form, r²SCAN sees the spin density only along the direction that is being tested, so a tilt of the spins away from that direction has no exchange field.", "The finest k-mesh has 1,568 points. The directions' energies are summed on it by tetrahedra, which have no smearing but converge more slowly with the k-mesh. The density, the spin and orbital moments and the elements' shares have a Gaussian smearing of 0.1 eV. The PAW data and the cutoff, of 561 eV, are the defaults of the DFT code.", "The remaining notes are on the crystal's structure and ground state.", "Against the structure on which the magnetic orders were first compared, the lowest one's relaxation strains the crystal by up to 2.3%."]}, "run_times": {"this_property": ["r²SCAN single point (12 atoms, 196 k-points, spin-polarised): 87 s on 4 vCPUs (Intel Xeon).", "NumPy and SciPy, dipolar sum over the spin density: 14 s on 4 vCPUs (Intel Xeon).", "r²SCAN single point with force-theorem magnetic anisotropy, continued from the converged state, 2 runs (12 atoms, 196 k-points, spin-polarised): 3.7 min and 11 min (1,568-point k-mesh for the non-self-consistent bands) on 4 vCPUs (Intel Xeon).", "Together these used 65 vCPU-minutes."]}}